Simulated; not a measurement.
{"formula": "MoFeSn", "space_group": "F-43m", "property": "effective masses", "method": {"name": "r²SCAN without spin–orbit coupling or phonons, as the bare bands' conductivity masses, averaged over each edge's carriers at 300 K", "program": "The DFT code and BoltzTraP2 26.3.1", "known_error": "We have no test on the edges of a gap that may lie between d levels, whose masses depend strongly on the functional."}, "notes": ["The distance to the next band is the least at one k-point, among the states within 0.1 eV of the edge.", "Spin–orbit coupling on its heavy atoms can change the masses markedly.", "Spin–orbit coupling splits a degenerate valence top, and in our tests on nine cubic crystals made the holes' density-of-states mass 1.8 times lighter.", "The remaining notes are on the crystal's structure and ground state.", "r²SCAN puts the magnetic metals Cr, Fe and Co too low in energy beside many of their compounds, so one that has been made can seem unstable, most of all where that element is among its competing phases.", "In an intermetallic compound, boride, carbide or silicide of a transition metal, the gap in r²SCAN can be too wide as well as too narrow."], "caution": "Some of these results are doubtful; see the notes after them.", "structure": {"cell": {"a": 5.844}, "sites": [["Mo", "4a", 0, 0, 0], ["Fe", "4c", 0.25, 0.25, 0.25], ["Sn", "4b", 0.5, 0.5, 0.5]], "relaxed_in": "r²SCAN", "starting_structure": "a calculated one from the Open Quantum Materials Database"}, "values": {"electron_mass_mₑ": 0.17, "electron_density_of_states_mass_mₑ": 0.39, "effective_density_of_conduction_states_at_300_K_per_cm3": 6.1e+18, "conduction_bottom_at": "X", "distance_to_the_next_conduction_band_eV": 1.06, "hole_mass_mₑ": 1.0, "hole_density_of_states_mass_mₑ": 5.1, "effective_density_of_valence_states_at_300_K_per_cm3": 2.9e+20, "valence_top_at": "L", "distance_to_the_next_valence_band_eV": 0.0}, "ground_state": {"method": "r²SCAN", "program": "dft", "energy_above_hull_meV_per_atom": 228, "magnetic_order": "none"}, "notes_on_the_results": {"notes": ["Two bands meet at the valence top, to within 5 meV.", "HSE06 puts the valence top at W, so the holes' masses may differ from these.", "With spin–orbit coupling the valence top is at W, so the holes' masses may differ from these.", "The gap of these bands, 0.10 eV, is well under HSE06's with spin–orbit coupling, 0.47, but HSE06 can overstate the gaps of such compounds, so either may be the nearer."]}, "run_times": {"this_property": ["r²SCAN single point with band energies, 6 runs (3 atoms, 432 k-points): from 5 s (bands at 45 k-points) to 11 s (bands at 320 k-points) on 4 vCPUs (AMD EPYC), summing to 49 s.", "BoltzTraP2, band interpolation and Boltzmann transport (3 atoms, 3 bands, 682 irreducible k-points): 49 s on 4 vCPUs (AMD EPYC).", "Together these used 6.5 vCPU-minutes."]}}